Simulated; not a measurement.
{"formula": "Ba2ZnB6O12", "space_group": "P-1", "property": "lattice thermal conductivity", "of": {"temperature_K": 600}, "method": {"name": "the phonons' Boltzmann equation with three-phonon, four-phonon and isotope scattering, and wave-like tunnelling between branches, on forces from r²SCAN", "program": "The DFT code, phono3py 4.13 and FourPhonon 1.3, with our own scripts for the force constants", "known_error": "In our tests near 300 K, some in PBEsol, crystals that were too anharmonic for this method or had imaginary modes came out at 0.3 to 4 times the measured value."}, "notes": ["An element's sites are numbered in the order in which the structure lists them.", "Wavevectors q are in the reciprocal axes of the conventional cell.", "The remaining notes are on the crystal's structure and ground state.", "The gap in r²SCAN is typically 20 to 30% too narrow, by our tests."], "caution": "Some of these results are doubtful; see the notes after them.", "values": {"conductivity_W_per_m_K": null}, "structure": {"cell": {"a": 7.163, "b": 7.203, "c": 11.794, "alpha": 96.45, "beta": 94.33, "gamma": 119.74}, "sites": [["Ba", "2i", 0.1544, 0.3182, 0.4467], ["Ba", "2i", 0.2364, 0.4192, 0.7915], ["Zn", "2i", 0.3927, 0.8626, 0.086], ["B", "2i", 0.1226, 0.0488, 0.132], ["B", "2i", 0.1338, 0.8232, 0.8811], ["B", "2i", 0.2498, 0.4292, 0.1238], ["B", "2i", 0.2501, 0.9204, 0.3753], ["B", "2i", 0.3615, 0.8275, 0.6299], ["B", "2i", 0.4957, 0.2167, 0.6308], ["O", "2i", 0.0387, 0.3879, 0.1279], ["O", "2i", 0.0537, 0.8904, 0.3813], ["O", "2i", 0.0888, 0.9861, 0.8679], ["O", "2i", 0.1477, 0.8778, 0.1267], ["O", "2i", 0.1948, 0.6301, 0.6276], ["O", "2i", 0.2894, 0.2601, 0.1345], ["O", "2i", 0.2943, 0.7512, 0.3713], ["O", "2i", 0.3303, 0.0062, 0.6373], ["O", "2i", 0.3374, 0.86, 0.9054], ["O", "2i", 0.4127, 0.6174, 0.1072], ["O", "2i", 0.4266, 0.1296, 0.3756], ["O", "2i", 0.4612, 0.3799, 0.6265]], "relaxed_in": "r²SCAN", "starting_structure": "a measured one from the Crystallography Open Database"}, "ground_state": {"method": "r²SCAN", "program": "dft", "energy_above_hull_meV_per_atom": 11, "magnetic_order": "none"}, "notes_on_the_results": {"notes": ["The conductivity isn't settled, since the calculation gives its phonons a mean width of 11.6% of their frequencies, which is too wide for the method, whose limit is 8%. That width may be the method's error, since the crystal has stiff bonds, with phonons up to 1537 cm⁻¹, and where such bonds swing, as in a molecular ion, this method can overstate four-phonon scattering. Without four-phonon scattering, whose calculated rates are unsure once they are so high, the mean width would be 4.3%. The fitted force constants give no imaginary phonon.", "The solution itself came to 1.00 W/(m K), as a mean over directions. That and the figures below may be far off, and count as no values. In our tests, crystals that were too anharmonic mostly came out at 0.4 to 0.9 times their measured conductivities, but CuI at 4 times. The force constants were fitted to the forces in 142 randomly displaced supercells, with Born charges found by perturbation theory with r²SCAN.", "By direction, the solution came to 1.31 W/(m K) along a, 1.23 along b and 0.46 along c, and its principal values are 0.42, 1.23 and 1.35. The lowest lies 3° from the normal to a and b.", "The heat capacity is 2.74 MJ/(m³ K). In displacements as large as classical thermal motion's, the cubic forces are 19% of the harmonic ones. The strongest bonds set that figure, which says little of a loosely held atom. Over all the modes, most of which carry little heat, the phonons' widths are on average 11.6% of their frequencies, and would be 4.3% without four-phonon scattering. Four-phonon collisions make 33% of the scattering of those that carry the heat.", "Half of the heat is carried by phonons below 46 cm⁻¹, and nine tenths below 91, in a spectrum that reaches 1537 and whose widest gap runs from 793 to 963. Half is carried by free paths of over 8.5 nm, in modes that hold 0.41% of the heat capacity. Half is carried by phonons that are faster than 2.4 km/s, and half by those that live longer than 3.0 ps. These medians follow whichever modes still carry the heat, so more scattering can raise them. Those figures are of the mean over directions. In the worst one, half of the heat is carried by modes that hold 0.19% of the heat capacity, and the carriers' velocities have a median component that way of 1.2 km/s, and their lifetimes a median of 3.2 ps. In the best, those are 0.20%, 2.1 km/s and 3.2 ps.", "By frequency, in steps of 25 cm⁻¹ from zero, the shares of the heat are 16, 44, 26, 4, 2, 1, 1, 1 and 1%, with 5% above 225. By branch, counted from the lowest at each wavevector, the first 6 carry 14, 35, 12, 9, 8 and 4%, and the other 120 together 17%.", "These are the 8 modes with the largest shares of the heat on this mesh of 105 wavevectors, each with its number of equivalent wavevectors, its frequency, speed and lifetime, and their joint share: branch 2 at q = (1/7, 0, 0), ×2, 25 cm⁻¹, 3.2 km/s, 13 ps, 5.8%; branch 2 at q = (1/7, −1/5, 0), ×2, 31 cm⁻¹, 3.1 km/s, 8.7 ps, 5.0%; branch 3 at q = (1/7, 0, 0), ×2, 46 cm⁻¹, 5.1 km/s, 4.2 ps, 4.9%; branch 2 at q = (1/7, 0, −1/3), ×2, 31 cm⁻¹, 2.9 km/s, 7.1 ps, 3.4%; branch 2 at q = (0, 0, 1/3), ×2, 18 cm⁻¹, 2.0 km/s, 13 ps, 3.3%; branch 2 at q = (0, 1/5, 0), ×2, 36 cm⁻¹, 3.1 km/s, 5.2 ps, 2.7%; branch 1 at q = (0, 0, 1/3), ×2, 14 cm⁻¹, 2.2 km/s, 8.6 ps, 2.7%; branch 2 at q = (0, 1/5, −1/3), ×2, 35 cm⁻¹, 2.9 km/s, 5.4 ps, 2.6%. The modes nearest Γ also stand for the longer waves that the mesh misses, so their shares, and those of the lowest frequencies, depend on the mesh. The four-phonon rates are sampled at random, so the lifetime and share of a mode that is scattered mostly that way can be far off.", "It would be 32% higher without four-phonon scattering, 1% higher with one isotope of each element, and the same by relaxation times, which treat every collision as resisting the flow. Tunnelling between modes gives 51% of it, or 0.51 W/(m K), which is left out of the shares of the heat above. Our own correction for the longest sound waves, which phono3py's mesh samples poorly, gives 10% of the conductivity. In grains of 100 nm, whose walls scatter every phonon, it is 0.94 W/(m K), or 94% as much. That includes 0.51 W/(m K) of tunnelling, which was calculated again with the walls' scattering added to the modes' widths. Of the heat in those grains, tunnelling aside, half is carried below 46 cm⁻¹ and nine tenths below 101, and the lowest three branches carry 58%. With tunnelling, the conductivity within such a grain is 1.22 W/(m K) along a, 1.17 along b and 0.44 along c. Tunnelling isn't calculated again for the mean values without four-phonon scattering and with one isotope of each element, but is held at 0.51 W/(m K).", "By the fitted force constants, the lowest optical mode at Γ is 44 cm⁻¹, moving the atoms mostly along a, with 40% of its kinetic energy on Ba (35% on Ba1), 35% on O, 13% on Zn and 11% on B; and the lowest mode of the waves that double the cell, at q = (0, 0, 1/2), is 20 cm⁻¹, with 58% of its kinetic energy on Ba (40% on Ba1 and 18% on Ba2) and 30% on O. Under 40 cm⁻¹ the fit can be off by tens of cm⁻¹, and can hide a weak instability. A mode can be low because its atoms are heavy, so these shares needn't show which atom is held most loosely.", "At 600 K its phonons are strongly damped. Heat then also shifts their frequencies, which is left out, and can change the value by a third or more. The widths and the four-phonon share may be too high, and the conductivity too low, since the crystal has stiff bonds, with phonons up to 1537 cm⁻¹, and where such bonds swing, as in a molecular ion, this method can overstate four-phonon scattering.", "A separate calculation of its harmonic spectrum, by frozen waves, found no imaginary mode at its own wavevectors."]}, "run_times": {"this_property": ["Drawing of randomly displaced supercells: 9 s on 4 vCPUs (Intel Xeon).", "r²SCAN single point, 138 runs: from 8 s (126 atoms, 2 k-points) to 40 s (210 atoms, 4 k-points) on 16 vCPUs (AMD EPYC), summing to 34 min.", "r²SCAN single point, 8 runs (126 atoms, 1 k-point): 14 to 17 s each on 4 vCPUs (AMD EPYC), summing to 2.0 min.", "r²SCAN DFPT permittivity and Born charges with their ground state (42 atoms, 24 k-points, further k-points of its own for the field's response): 44 s on 16 vCPUs (AMD EPYC).", "phono3py and FourPhonon, phonon Boltzmann transport with three-phonon scattering and randomly sampled four-phonon processes, after a fit of force constants to given forces (42 atoms, 105 three-phonon q-points): 73 min on 16 vCPUs (Intel Xeon).", "Together these used 29 vCPU-hours."]}}